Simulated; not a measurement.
{"formula": "Hg2BrF3", "space_group": "C2/m", "property": "spin–orbit splittings at the band edges", "method": {"name": "r²SCAN with spin–orbit coupling", "program": "dft", "known_error": "In our tests on 11 semiconductors with no atom heavier than tellurium, r²SCAN's split-off energies were typically 5% under the measured ones (in Carrier and Wei, arXiv:cond-mat/0403409), while its gaps are usually too narrow, and its spin splittings have had only one test against measurement (Sakano et al., arXiv:1205.3005)."}, "notes": ["The bands, and so the gap, were made self-consistent with spin–orbit coupling, with no atom moved.", "The crystal has an inversion, which with time reversal keeps every level twofold, so no band's spins are split.", "Coordinates of k are in the reciprocal axes of the conventional cell.", "The remaining notes are on the crystal's structure and ground state.", "The gap of a halide in r²SCAN+rVV10 is typically 25 to 35% too narrow, by our tests."], "structure": {"cell": {"a": 12.984, "b": 4.03, "c": 8.659, "beta": 110.03}, "sites": [["Hg", "4i", 0.1135, 0, 0.3925], ["Hg", "4i", 0.3495, 0, 0.2052], ["Br", "4i", 0.145, 0, 0.0817], ["F", "4i", 0.0825, 0, 0.6468], ["F", "4i", 0.309, 0, 0.4649], ["F", "4i", 0.478, 0, 0.7494]], "relaxed_in": "r²SCAN+rVV10", "starting_structure": "a calculated one from the Alexandria database"}, "values": {"r²SCAN_gap_without_the_coupling_eV": 1.57, "r²SCAN_gap_with_the_coupling_eV": 1.51, "valence_top_at": "near k = (0.62, 0.12, −0.58)", "conduction_bottom_at": "Γ", "valence_spin_splitting_meV": 0, "valence_spin_splitting_coefficient_α_eV_Å": 0, "conduction_spin_splitting_meV": 0, "conduction_spin_splitting_coefficient_α_eV_Å": 0}, "ground_state": {"method": "r²SCAN+rVV10", "program": "dft", "energy_above_hull_meV_per_atom": 15, "magnetic_order": "none"}, "notes_on_the_results": {"notes": ["Without the coupling, neither edge is a threefold level that lies clear of the other bands, so no split-off energy is given.", "The remaining notes are on the crystal's structure and ground state.", "The crystal's relaxation began in space group P-1 with 12 atoms in the primitive cell, and ended within 0.03 Å of the higher symmetry of space group C2/m."]}, "run_times": {"this_property": ["r²SCAN single point (12 atoms, 60 k-points): 17 s on 4 vCPUs (Intel Xeon).", "r²SCAN single point (12 atoms, 180 k-points): 16 s on 16 vCPUs (Intel Xeon).", "r²SCAN single point with band energies (12 atoms, 60 k-points, bands at 153 k-points): 15 s on 16 vCPUs (Intel Xeon).", "r²SCAN single point with band energies, 2 runs (12 atoms, 60 k-points): 22 s (bands at 15 k-points) and 23 s (bands at 22 k-points) on 4 vCPUs (Intel Xeon).", "r²SCAN+SOC single point with band energies (12 atoms, 60 k-points, with a search for the band edges over many further k-points): 22 s on 16 vCPUs (Intel Xeon).", "Together these used 18 vCPU-minutes."]}}